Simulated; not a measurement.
{"formula": "Mg2Si", "space_group": "Fm-3m", "property": "point defect", "of": {"defect": "Si vacancy"}, "method": {"name": "HSE06 supercell at one k-point, with the atoms relaxed from where r²SCAN left them after a search in PBEsol, and corrected for its size, with r²SCAN's changes of energy in a larger supercell of 108 atoms", "program": "VASP 6.6.1, with our DFT code for the band gap and the permittivities, and pydefect 0.10.1 for the correction", "known_error": "Seven anion vacancies' levels were 0.5 eV from measured ones on average; those tests had no larger supercell and no relaxation in the hybrid."}, "notes": ["Charges from +4 to +2 were calculated, in a supercell of 48 atoms whose images lie 11.0 Å apart. There, at one mean-value k-point, away from Γ, VASP relaxed five defect structures with PBEsol, and then, with r²SCAN, the best at each charge that the defect held. A relaxation stops, often at its first step in the second functional, once it is predicted to gain under 4 meV more in the first or 8 meV in the second, and that gain is counted. One that runs out of steps may have up to 50 meV left. The size correction (after Kumagai and Oba) uses a static permittivity of 19.7.", "A shallow level's depth isn't the hybrid's own, since the model takes its mass and permittivity from the study in r²SCAN."], "caution": "Some of these results are doubtful; see the notes after them.", "structure": {"cell": {"a": 6.338}, "sites": [["Mg", "8c", 0.25, 0.25, 0.25], ["Si", "4a", 0, 0, 0]], "relaxed_in": "r²SCAN", "starting_structure": "a measured one from the Crystallography Open Database"}, "values": {"host_band_gap_eV": 0.56, "stable_charges": [2, 1, 0], "further_charges_may_be_stable": true, "transition_levels": [{"charges": "+2/+1", "above_valence_band_eV": 0.52, "below_conduction_band_eV": 0.04, "kind": "shallow donor"}, {"charges": "+1/0", "above_valence_band_eV": 0.56, "below_conduction_band_eV": 0.0, "kind": "shallow donor"}]}, "ground_state": {"method": "r²SCAN", "program": "our DFT code", "energy_above_hull_meV_per_atom": 0, "magnetic_order": "none"}, "notes_on_the_results": {"notes": ["VASP then relaxed the perfect cell and one of the defect's structures in HSE06, on the same lattice. The perfect cell's atoms hardly moved. The valence-band top is the perfect cell's highest level, moved by r²SCAN's step from its k-point to the true top, and the gap of 0.6 eV is HSE06's by our DFT code.", "With r²SCAN, VASP also relaxed the states that are stable or nearly so in a larger supercell, of 108 atoms whose images lie 14.2 Å apart, and corrected them likewise. That changed their energies by −0.14 eV at +2. HSE06 wasn't run in that cell, and its energies at those charges are given the same changes.", "As the Fermi level rises through the gap, the defect's charge goes from +2 to +1, then 0. (+2/+1) is shallow: no supercell had that charge, and a hydrogen-like model with a calculated band mass of 0.28 free-electron masses binds it by roughly 0.039 eV. (+1/0) is shallow: no supercell had that charge, and a hydrogen-like model with a calculated band mass of 0.28 free-electron masses binds it by under 0.01 eV. No negative state was found to be stable in the gap.", "Counting from the valence-band top, the study from r²SCAN's energies, in the same gap, has (+2/+1) shallow, about 0.039 eV from the conduction-band bottom by a hydrogen-like model; (+1/0) shallow, under 0.01 eV from the conduction-band bottom by a hydrogen-like model.", "At a charge of +2, its 8 nearest Mg (at first 2.74 Å away) move about 0.05 Å outwards.", "The defect's own relaxation in HSE06 gained 0.00 eV at +2.", "No run was made at a charge of +1 and 0, so a deeper state there isn't ruled out. No run was made at a negative charge, since the search stops where PBEsol shows no level of the defect's own for more electrons, so such a state isn't ruled out.", "The remaining notes are on the crystal's structure and ground state.", "In r²SCAN, a gap as narrow as this crystal's is often half the real one, or less."]}, "run_times": {"this_property": ["Our DFT code, r²SCAN single point (3 atoms, 5×5×5 k-mesh): 4 s on 4 vCPUs (AMD EPYC).", "Our DFT code, HSE06 single point with band energies (3 atoms, 6×6×6 k-mesh, bands at 1 k-point): 7 s on 16 vCPUs (AMD EPYC).", "Our DFT code, r²SCAN single point with band energies (3 atoms, 7×7×7 k-mesh, bands at 4 k-points): 4 s on 4 vCPUs (AMD EPYC).", "Our DFT code, r²SCAN DFPT Γ-point phonons, permittivity and Born charges with their ground state (3 atoms, 6×6×6 k-mesh, 9×9×9 k-mesh for the density and further k-points of its own for the field's response): 16 s on 4 vCPUs (AMD EPYC).", "pydefect, finite-size charge corrections, 8 runs: 2 to 3 s each on 4 vCPUs (AMD EPYC), summing to 22 s.", "Its runs, timed or not, include those on the perfect crystal, and the semilocal search for the defect's structures."]}}